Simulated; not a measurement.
{"formula": "Ti2Pd2InAl", "space_group": "P-6m2", "property": "Bader charges", "method": {"name": "r²SCAN, with Bader's analysis of the density", "program": "our DFT code", "known_error": "In our tests on over 100 crystals, our DFT code's and VASP's mean charges of an element differed by 0.01 e in the median, and by about 0.3 e at most, in perchlorates, where our DFT code's match a calculation with all the electrons."}, "notes": ["Sites are numbered by element in the order of the structure's list, and are given only where an element's atoms differ by 0.05 e or more.", "A Bader charge is not an oxidation state: in a salt it's usually smaller, and in an alloy it also counts how the atoms share the space.", "Our own script averages the atoms' charges, and gives any maximum of the density on a bond between two like atoms of a non-metal or metalloid to those atoms.", "Electrons between the atoms, as in an electride, count as an atom's unless the density has a maximum there.", "The remaining notes are on the crystal's structure and ground state.", "r²SCAN can give a metal moments that are too large, or that the real one lacks, and can choose the wrong order."], "structure": {"cell": {"a": 4.527, "c": 5.552}, "sites": [["Ti", "2g", 0, 0, 0.2381], ["Pd", "1c", "1/3", "2/3", 0], ["Pd", "1f", "2/3", "1/3", 0.5], ["In", "1d", "1/3", "2/3", 0.5], ["Al", "1e", "2/3", "1/3", 0]], "relaxed_in": "r²SCAN", "starting_structure": "a calculated one from the Open Quantum Materials Database"}, "values": {"mean_charges_e": {"Ti": 1.18, "Pd": -1.69, "In": 0.03, "Al": 0.99}, "charges_of_unlike_sites_e": {"Pd1": -1.98, "Pd2": -1.4}, "mean_basin_volumes_Å3": {"Ti": 11.7, "Pd": 23.0, "In": 18.0, "Al": 11.1}}, "ground_state": {"method": "r²SCAN", "program": "our DFT code", "energy_above_hull_meV_per_atom": 31, "magnetic_order": "antiferromagnetic"}, "run_times": {"this_property": ["Our DFT code, r²SCAN single point with Bader charges (24 atoms, 432 k-points, spin-polarised): 3.1 min on 16 vCPUs (AMD EPYC)."]}}